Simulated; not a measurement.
{"formula": "Gd3YO6", "space_group": "R-3", "property": "Mössbauer parameters", "of": {"nucleus": "155Gd"}, "method": {"name": "r²SCAN", "program": "dft", "known_error": "In our tests its isomer shifts missed 17 measured ones by 0.02 mm/s on average, of a range of 0.7."}, "notes": ["The parameters are for atoms at rest. Velocities are for the γ ray of 86.5 keV. The coupling is eQVzz, for the ground level's tabulated quadrupole moment Q of +1270 mb (Stone, IAEA, INDC(NDS)-0833, 2021).", "The isomer shift is against a source in SmPd₃, from the density at the nucleus by a straight line that is fitted to the measured shifts of 17 sites. Thirteen of those sites are in closely related silicides, and none is in an oxide. In our tests on three metals, Vzz was 0.4 to 1.6 times the measured one.", "Spin–orbit coupling is left out, which can move the gradients at and beside Gd. In our tests it moved some heavy elements' by next to nothing, and Bi's in Bi₂Se₃ by over half.", "The gradients are those of the magnetic state, whose order, uneven filling of the orbitals or slight distortion can give a site a gradient or an asymmetry that the structure's symmetry forbids.", "The remaining notes are on the crystal's structure and ground state.", "The gap in r²SCAN is typically 20 to 30% too narrow, by our tests.", "r²SCAN can choose the wrong magnetic order, or give one to a crystal that really has none."], "structure": {"cell": {"a": 9.727, "c": 11.405}, "sites": [["Gd", "18f", 0.0386, 0.2658, 0.2096], ["Y", "3a", 0, 0, 0], ["Y", "3b", 0, 0, 0.5], ["O", "18f", 0.0279, 0.1868, 0.8719], ["O", "18f", 0.0269, 0.2168, 0.4036]], "relaxed_in": "r²SCAN", "starting_structure": "a calculated one from the Materials Project"}, "values": {"sites": {"Gd": {"isomer_shift_mm_per_s": 0.5, "quadrupole_coupling_mm_per_s": -7.24, "Vzz_1e21_V_per_m2": -16.5, "asymmetry": 0.48, "Vzz_axis": "at 82° to its shortest bond (to O)"}}}, "ground_state": {"method": "r²SCAN", "program": "dft", "energy_above_hull_meV_per_atom": 15, "magnetic_order": "antiferromagnetic"}, "notes_on_the_results": {"notes": ["No hyperfine field is given, since in our tests at Eu and Gd its contact part was 3 to 8 times the whole measured field."]}, "run_times": {"this_property": ["r²SCAN single point with electric field gradients (20 atoms, 128 k-points, spin-polarised): 43 s on 16 vCPUs (AMD EPYC)."]}}